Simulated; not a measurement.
{"formula": "Ni7Cu3", "space_group": "C2/m", "property": "electric field gradients and quadrupole couplings", "method": {"name": "r²SCAN", "program": "our DFT code", "known_error": "In our tests on 74 crystals, none a known magnet or with a U, 83 quadrupole couplings lay typically 10% from the measured ones, but small ones can be far off, and in four salts with nearly degenerate d orbitals Fe's Mössbauer splittings were mostly 1.6 to 3 times too large."}, "notes": ["The gradients are for atoms at rest. Vzz is the tensor's principal value of largest size. A coupling is the size of eQVzz/h, for the isotope's tabulated quadrupole moment Q (Stone, IAEA, INDC(NDS)-0833, 2021). A site's number counts its element's sites in the structure's order.", "The gradient at Ni1, Ni2, Ni3 and Ni4 is less sure than the known error says. In our repeats of gradients over 0.3 × 10²¹ V/m² that passed our other checks, our DFT code's and VASP's sizes differed by over a quarter at 17 of 48 sites of Ni and 12 of 44 of Ir, against 4% of all others.", "The gradients are those of the magnetic state, whose order, uneven filling of the orbitals or slight distortion can give a site a gradient or an asymmetry that the structure's symmetry forbids. Where it makes a site's atoms differ, the largest is given. An NQR line leaves out the hyperfine field of that order, which would split it.", "The remaining notes are on the crystal's structure and ground state.", "r²SCAN can give a metal moments that are too large, or that the real one lacks, and can choose the wrong order."], "caution": "Some of these results are doubtful; see the notes after them.", "structure": {"cell": {"a": 12.626, "b": 3.498, "c": 4.961, "beta": 101.3}, "sites": [["Ni", "2a", 0, 0, 0], ["Ni", "4i", 0.1999, 0, 0.5973], ["Ni", "4i", 0.4, 0, 0.6997], ["Ni", "4i", 0.4019, 0, 0.2015], ["Cu", "2c", 0, 0, 0.5], ["Cu", "4i", 0.1999, 0, 0.0992]], "relaxed_in": "r²SCAN", "starting_structure": "a calculated one from the Alexandria database"}, "values": {"sites": {"Ni1": {"Vzz_1e21_V_per_m2": 1.62, "asymmetry": 0.44, "isotope": "61Ni", "quadrupole_coupling_size_MHz": 6.33, "highest_NQR_line_MHz": 3.27}, "Ni2": {"Vzz_1e21_V_per_m2": -1.37, "asymmetry": 0.12, "isotope": "61Ni", "quadrupole_coupling_size_MHz": 5.38, "highest_NQR_line_MHz": 2.7}, "Ni3": {"Vzz_1e21_V_per_m2": 1.73, "asymmetry": 0.04, "isotope": "61Ni", "quadrupole_coupling_size_MHz": 6.78, "highest_NQR_line_MHz": 3.39}, "Ni4": {"Vzz_1e21_V_per_m2": 1.94, "asymmetry": 0.26, "isotope": "61Ni", "quadrupole_coupling_size_MHz": 7.61, "highest_NQR_line_MHz": 3.85}, "Cu1": {"Vzz_1e21_V_per_m2": 0.24, "asymmetry": 0.89, "Vzz_axis": "at 88° to its shortest bond (to Ni)", "isotope": "63Cu", "quadrupole_coupling_size_MHz": 1.27, "highest_NQR_line_MHz": 0.717}, "Cu2": {"Vzz_1e21_V_per_m2": -0.13, "asymmetry": 0.62, "Vzz_axis": "at 21° to its shortest bond (to Ni)", "isotope": "63Cu", "quadrupole_coupling_size_MHz": 0.671, "highest_NQR_line_MHz": 0.356}}}, "ground_state": {"method": "r²SCAN", "program": "our DFT code", "energy_above_hull_meV_per_atom": 55, "magnetic_order": "ferromagnetic"}, "notes_on_the_results": {"notes": ["At Cu2, a coarser mesh of k-points changes the gradient by 7%.", "By Löwdin's projections, Cu1's d orbitals hold 9.74 electrons, and dxy + dx²−y² − (dxz + dyz)/2 − dz² is 0.00, with z along the axis of Vzz; Cu2's d orbitals hold 9.74 electrons, and dxy + dx²−y² − (dxz + dyz)/2 − dz² is 0.00, with z along the axis of Vzz. These counts move charge from anions to cations, so they compare only between sites with like neighbours, and to about 0.03 electron. A positive imbalance makes Vzz more positive, but uneven p orbitals, which aren't counted, often outweigh it.", "At Ni1, Ni2, Ni3 and Ni4, a coarser mesh of k-points may change the gradient by up to a quarter, or by 0.04 × 10²¹ V/m² where it is small.", "Where the asymmetry is near 1, Vzz's sign and axis say little."]}, "run_times": {"this_property": ["Our DFT code, r²SCAN single point with electric field gradients, 2 runs (10 atoms, spin-polarised): 2.3 min (1,920 k-points) and 10 min (3,900 k-points) on 16 vCPUs.", "Our DFT code, r²SCAN single point (10 atoms, 864 k-points, spin-polarised): 75 s on 16 vCPUs (AMD EPYC).", "Together these used 3.6 vCPU-hours."]}}